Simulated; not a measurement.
{"formula": "CuHg2InS4", "space_group": "Pmn2_1", "property": "point defect", "of": {"defect": "Hg vacancy"}, "method": {"name": "HSE06 supercell at one k-point, with the atoms held where r²SCAN left them after a search in PBEsol, and corrected for its size", "program": "VASP 6.6.1, with our DFT code for the band gap and the permittivities, our DFT code for the step to the valence-band top, and pydefect 0.10.1 for the correction", "known_error": "This sort of defect wasn't checked systematically, but donors' levels deeper than 0.1 eV were 0.3 eV from measured ones on average, and anion vacancies' 0.5 eV; those tests had no host whose gap r²SCAN closes. Any check of this hybrid's levels against measurement, here or in the notes, used r²SCAN's step from the supercell's highest filled level to the valence-band top. None was repeated with the hybrid's own step, which is used here. That step is calculated in our DFT code, and is taken to be the same in VASP."}, "notes": ["Charges from +2 to −2 were calculated, in a supercell of 48 atoms whose images lie 9.7 Å apart. There, at one mean-value k-point, away from Γ, VASP relaxed 34 defect structures with PBEsol, and then, with r²SCAN, the best at each charge that the defect held. A relaxation stops, often at its first step in the second functional, once it is predicted to gain under 4 meV more in the first or 8 meV in the second, and that gain is counted. One that runs out of steps may have up to 50 meV left. The size correction (after Kumagai and Oba) uses a static permittivity of 15.2 to 17.7 by axis, from our DFT code's perturbation theory with r²SCAN. That functional gives this crystal next to no gap, so the permittivity is a rough one, from a coarse k-mesh that avoids the points of high symmetry.", "At a charge of 0 or above, the vacancy's holes can bond the anions around it in many ways. So further starting structures brought those anions together, or moved one towards the empty site. The most promising new structures, if any, were also relaxed in r²SCAN, and count where it finds them clearly lower. A still lower one isn't ruled out.", "Only the nearest neighbours are listed, so longer bonds may be left out.", "The remaining notes are on the crystal's structure and ground state.", "r²SCAN puts Cu's and Ag's filled d levels too high, so such a compound's gap is typically 0.6 to 1.1 eV too narrow, and can close."], "values": {"host_band_gap_eV": 0.72, "stable_charges": [0, -2], "transition_levels": [{"charges": "0/-2", "above_valence_band_eV": 0.27, "below_conduction_band_eV": 0.45}]}, "structure": {"cell": {"a": 8.022, "b": 7.059, "c": 6.648}, "sites": [["Cu", "2a", 0, 0.1621, 0], ["Hg", "4b", 0.2488, 0.3318, 0.4942], ["In", "2a", 0, 0.8377, 0.4979], ["S", "2a", 0, 0.1577, 0.6538], ["S", "2a", 0, 0.8601, 0.1239], ["S", "4b", 0.2359, 0.3202, 0.1069]], "relaxed_in": "r²SCAN", "starting_structure": "a calculated one from the Alexandria database"}, "ground_state": {"method": "r²SCAN", "program": "our DFT code", "energy_above_hull_meV_per_atom": 15, "magnetic_order": "none"}, "notes_on_the_results": {"notes": ["VASP then ran HSE06 on three of the defect's structures and on the perfect cell, with the atoms held. Those are the states that were stable in r²SCAN or might become so, and the hybrid hasn't tested any other charge. The valence-band top is the perfect cell's highest level, moved by HSE06's own step from its k-point to the true top, and the gap of 0.7 eV is HSE06's by our DFT code. Spin–orbit coupling is left out, and may narrow that gap by up to a few tenths of an eV. The step from the perfect cell's highest filled level to the valence-band top is 0.17 eV, by two HSE06 runs in our DFT code on r²SCAN's structures: the perfect supercell at its one k-point, and the crystal's own cell on a k-mesh. Having only one k-point shifts that level, usually downwards through the exact exchange, and counting the step from it cancels that error.", "A hybrid can put a charge's structures and spins in another order than r²SCAN does, and tends to favour bonds between anions. So any other one that r²SCAN had relaxed was to be repeated too, if by r²SCAN's differences of energy it would come within 0.2 eV of being stable in HSE06, or within 0.8 eV where it has more such bonds than r²SCAN's choice. None came so near.", "As the Fermi level rises through the gap, the defect's charge goes from 0 to −2. (0/−2) lies 0.27 eV above the valence-band top and 0.45 eV below the conduction-band bottom. It takes more than one electron at once (negative U), and there the charge −1 lies 0.15 eV higher by a hydrogen-like estimate. No positive state was found to be stable in the gap (though the crossing (+2/0) lies only 0.05 eV inside the valence band).", "Counting from the valence-band top, the study from r²SCAN's energies, in the same gap, has (0/−2) at 0.24 eV.", "At a charge of −2, its 4 nearest S (at first 2.57 Å away) move about 0.15 Å inwards. At a charge of 0, one S atom nearby moves 1.0 Å towards the site, and then has 1 S at 2.13 Å, 1 Cu at 2.28 Å and 1 In at 2.57 Å, while one other S atom moves 0.9 Å towards the site."]}, "run_times": {"this_property": ["Our DFT code, r²SCAN single point (16 atoms, 36 k-points): 11 s on 4 vCPUs (AMD EPYC 9R45).", "Our DFT code, HSE06 single point, 2 runs (16 atoms, 54 k-points): 1.8 to 2.6 min each on 16 vCPUs (AMD EPYC).", "Our DFT code, HSE06 single point with band energies (16 atoms, 54 k-points, bands at 4 k-points): 7.6 min on 16 vCPUs (AMD EPYC).", "Our DFT code, r²SCAN single point with band energies (16 atoms, 54 k-points, bands at 4 k-points): 28 s on 4 vCPUs (Intel Xeon 6975P-C).", "Our DFT code, r²SCAN DFPT permittivity and Born charges with their ground state (16 atoms, 36 k-points): 22 min on 4 vCPUs (AMD EPYC 9R45).", "Our DFT code, r²SCAN DFPT Γ-point phonons with their ground state (16 atoms, 36 k-points): 38 min on 16 vCPUs (AMD EPYC).", "pydefect, finite-size charge corrections, 26 runs: 1 to 3 s each on 4 vCPUs, summing to 50 s.", "Our DFT code, HSE06 single point of the perfect supercell for the step to the valence-band top (48 atoms, 1 k-point): 13 s on 16 vCPUs (Intel Xeon).", "Our DFT code, HSE06 single point with band edges for the step to the valence-band top (16 atoms, 48 k-points): 21 s on 16 vCPUs (Intel Xeon).", "Its runs, timed or not, include those on the perfect crystal, and the semilocal search for the defect's structures."]}}